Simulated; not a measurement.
{"material": "amorphous Zn₀.₇Zr₀.₃O₀.₇₉N₀.₃₄ on GaN", "family": "amorphous insulators on GaN and silicon carbide", "design": {"channel": "GaN", "host": "Zn", "guest": "Zr", "share": 0.3, "nitrogen": 0.3}, "what": "one periodic stack of amorphous Zn₀.₇Zr₀.₃O₀.₇₉N₀.₃₄ and GaN(0001), with two interfaces", "formula": "Ga120Zn44Zr19H18N144O55", "method": "Quenched from the melt with the learned potential PET-MAD, and partly relaxed in r²SCAN with the channel's inner planes held. The barriers use this stack's line-up, HSE06 edges for the channel, and dielectric-dependent PBE0 edges for the vibrating glass. The channel is two mirrored halves, whose backs are capped with hydrogen and face each other across a gap.", "check_against_measurements": {"summary": "Barriers for holes were compared with 18 photoemission values from three groups, mostly of simple oxides on GaN. A change of insulator within one group's values was 0.63 eV off, against 1.03 eV for predicting no change, but among the metal oxides alone it was hardly better than predicting no change. Barriers for electrons failed the same check (1.6 eV off, no better than no change), and oxynitrides, the interface's own dipole and the other properties are unchecked.", "properties": {"barrier for holes": {"bar": "missed, with an error in a change of 0.63 eV, where 0.5 was allowed and predicting no change gives 1.03", "least_change_taken_as_resolved": "0.65 eV"}}, "failed": {"barrier for electrons": "an error in a change of 1.63 eV, against a bar of 0.50 and 1.60 for predicting no change"}}, "known_limit": "Against 12 measured cases on GaN and SiC, ten of this method's conduction edges were within about 0.8 eV, as often high as low. MgO's was about 3 eV too low, and that of an oxide of Al and Ti 1.5 eV too high. So a change in the barrier for electrons between insulators was no better than predicting none.", "caveats": ["By our own rule, a cell is partly crystallised if its cations' strongest Bragg peak is over half a perfect crystal's. Glassy ones have 0.15 to 0.4 of it, and some lie between.", "The hybrid's gaps of these glasses can miss those of real films by about 2 eV either way. Silica's is 9.9 eV against a measured 8.9 (Afanas'ev and Stesmans, 2000), and MgO's barriers on GaN are 2.3 eV for holes and 0.1 for electrons, against a measured 1.2 and 2.8 (Supardan and colleagues, 2019)."], "against_photoemission": "This very pair wasn't compared. In the check's ZnO on GaN, the barrier for holes is 0.71 eV below one group's measured value. Nitrogen moves the valence edge, and this design may miss by another amount.", "quench_ps": 14.4, "partly_crystallised": false, "strongest_bragg_peak_of_the_cations": 0.246, "barriers_ev": {"electrons": 0.028, "holes": -0.05}, "r2scan_gap_at_one_k_point_ev": 1.593, "largest_force_left_ev_angstrom": 0.05, "structure_from_learned_potential": {"lattice_angstrom": [[9.567, 5.524, 0.0], [-9.567, 5.524, 0.0], [0.0, 0.0, 48.391]], "sites_fractional": [["Ga", 0.9984, 0.5013, 0.58], ["Ga", 0.1633, 0.8292, 0.5806], ["Ga", 0.0041, 0.005, 0.5784], ["Ga", 0.1644, 0.3321, 0.5815], ["Ga", 0.3348, 0.668, 0.5802], ["Ga", 0.3341, 0.1645, 0.5806], ["Ga", 0.5002, 0.4979, 0.5728], ["Ga", 0.6672, 0.8349, 0.579], ["Ga", 0.5001, 0.0017, 0.5784], ["Ga", 0.671, 0.3336, 0.5839], ["Ga", 0.8373, 0.6685, 0.5811], ["Ga", 0.8358, 0.1659, 0.58], ["N", 0.1666, 0.6652, 0.5665], ["N", 0.331, 0.9972, 0.5664], ["N", 0.1704, 0.1705, 0.5661], ["N", 0.3331, 0.4994, 0.5663], ["N", 0.5018, 0.8344, 0.5661], ["N", 0.5044, 0.3322, 0.5671], ["N", 0.6686, 0.6672, 0.5672], ["N", 0.8339, 0.9993, 0.5663], ["N", 0.6693, 0.169, 0.5672], ["N", 0.8312, 0.5006, 0.5674], ["N", 0.9995, 0.834, 0.5667], ["N", 0.9998, 0.3342, 0.567], ["Ga", 0.1664, 0.6666, 0.5263], ["Ga", 0.3324, 0.9992, 0.5262], ["Ga", 0.1676, 0.1677, 0.5262], ["Ga", 0.3312, 0.4997, 0.5255], ["Ga", 0.4998, 0.8334, 0.526], ["Ga", 0.5009, 0.3308, 0.5259], ["Ga", 0.669, 0.6684, 0.5255], ["Ga", 0.8338, 0.0006, 0.5259], ["Ga", 0.6675, 0.1676, 0.5267], ["Ga", 0.8326, 0.4995, 0.5269], ["Ga", 0.0004, 0.8334, 0.5263], ["Ga", 0.0001, 0.3336, 0.5266], ["N", 0.0, 0.5, 0.5129], ["N", 0.1667, 0.8333, 0.5129], ["N", 0.0, 0.0, 0.5129], ["N", 0.1667, 0.3333, 0.5129], ["N", 0.3333, 0.6667, 0.5129], ["N", 0.3333, 0.1667, 0.5129], ["N", 0.5, 0.5, 0.5129], ["N", 0.6667, 0.8333, 0.5129], ["N", 0.5, 0.0, 0.5129], ["N", 0.6667, 0.3333, 0.5129], ["N", 0.8333, 0.6667, 0.5129], ["N", 0.8333, 0.1667, 0.5129], ["Ga", 0.0, 0.5, 0.4725], ["Ga", 0.1667, 0.8333, 0.4725], ["Ga", 0.0, 0.0, 0.4725], ["Ga", 0.1667, 0.3333, 0.4725], ["Ga", 0.3333, 0.6667, 0.4725], ["Ga", 0.3333, 0.1667, 0.4725], ["Ga", 0.5, 0.5, 0.4725], ["Ga", 0.6667, 0.8333, 0.4725], ["Ga", 0.5, 0.0, 0.4725], ["Ga", 0.6667, 0.3333, 0.4725], ["Ga", 0.8333, 0.6667, 0.4725], ["Ga", 0.8333, 0.1667, 0.4725], ["N", 0.1667, 0.6667, 0.4592], ["N", 0.3333, 1.0, 0.4592], ["N", 0.1667, 0.1667, 0.4592], ["N", 0.3333, 0.5, 0.4592], ["N", 0.5, 0.8333, 0.4592], ["N", 0.5, 0.3333, 0.4592], ["N", 0.6667, 0.6667, 0.4592], ["N", 0.8333, 1.0, 0.4592], ["N", 0.6667, 0.1667, 0.4592], ["N", 0.8333, 0.5, 0.4592], ["N", 0.0, 0.8333, 0.4592], ["N", 1.0, 0.3333, 0.4592], ["Ga", 0.1667, 0.6667, 0.4188], ["Ga", 0.3333, 1.0, 0.4188], ["Ga", 0.1667, 0.1667, 0.4188], ["Ga", 0.3333, 0.5, 0.4188], ["Ga", 0.5, 0.8333, 0.4188], ["Ga", 0.5, 0.3333, 0.4188], ["Ga", 0.6667, 0.6667, 0.4188], ["Ga", 0.8333, 1.0, 0.4188], ["Ga", 0.6667, 0.1667, 0.4188], ["Ga", 0.8333, 0.5, 0.4188], ["Ga", 0.0, 0.8333, 0.4188], ["Ga", 1.0, 0.3333, 0.4188], ["N", 0.0, 0.5, 0.4056], ["N", 0.1667, 0.8333, 0.4056], ["N", 0.0, 0.0, 0.4056], ["N", 0.1667, 0.3333, 0.4056], ["N", 0.3333, 0.6667, 0.4056], ["N", 0.3333, 0.1667, 0.4056], ["N", 0.5, 0.5, 0.4056], ["N", 0.6667, 0.8333, 0.4056], ["N", 0.5, 0.0, 0.4056], ["N", 0.6667, 0.3333, 0.4056], ["N", 0.8333, 0.6667, 0.4056], ["N", 0.8333, 0.1667, 0.4056], ["Ga", 0.0, 0.5, 0.3651], ["Ga", 0.1667, 0.8333, 0.3651], ["Ga", 0.0, 0.0, 0.3651], ["Ga", 0.1667, 0.3333, 0.3651], ["Ga", 0.3333, 0.6667, 0.3651], ["Ga", 0.3333, 0.1667, 0.3651], ["Ga", 0.5, 0.5, 0.3651], ["Ga", 0.6667, 0.8333, 0.3651], ["Ga", 0.5, 0.0, 0.3651], ["Ga", 0.6667, 0.3333, 0.3651], ["Ga", 0.8333, 0.6667, 0.3651], ["Ga", 0.8333, 0.1667, 0.3651], ["N", 0.1667, 0.6667, 0.3519], ["N", 0.3333, 1.0, 0.3519], ["N", 0.1667, 0.1667, 0.3519], ["N", 0.3333, 0.5, 0.3519], ["N", 0.5, 0.8333, 0.3519], ["N", 0.5, 0.3333, 0.3519], ["N", 0.6667, 0.6667, 0.3519], ["N", 0.8333, 1.0, 0.3519], ["N", 0.6667, 0.1667, 0.3519], ["N", 0.8333, 0.5, 0.3519], ["N", 0.0, 0.8333, 0.3519], ["N", 1.0, 0.3333, 0.3519], ["H", 0.3333, 1.0, 0.3308], ["H", 0.1667, 0.1667, 0.3308], ["H", 0.3333, 0.5, 0.3308], ["H", 0.5, 0.8333, 0.3308], ["H", 0.6667, 0.6667, 0.3308], ["H", 0.6667, 0.1667, 0.3308], ["H", 0.8333, 0.5, 0.3308], ["H", 0.0, 0.8333, 0.3308], ["H", 1.0, 0.3333, 0.3308], ["Ga", 0.0052, 0.5063, 0.0008], ["Ga", 0.1662, 0.8354, 0.9986], ["Ga", 0.0033, 0.0031, 0.0016], ["Ga", 0.1732, 0.3343, 0.001], ["Ga", 0.3349, 0.6694, 0.0009], ["Ga", 0.3341, 0.1683, 0.0003], ["Ga", 0.5046, 0.5049, 0.0009], ["Ga", 0.6707, 0.8353, 0.001], ["Ga", 0.5014, 0.0025, 0.0018], ["Ga", 0.6684, 0.3328, 0.9986], ["Ga", 0.8308, 0.6652, 0.9962], ["Ga", 0.8393, 0.1704, 0.0016], ["N", 0.169, 0.6715, 0.0136], ["N", 0.3328, 0.0014, 0.0131], ["N", 0.17, 0.1683, 0.0142], ["N", 0.3359, 0.503, 0.0134], ["N", 0.5022, 0.8354, 0.0138], ["N", 0.5026, 0.334, 0.0125], ["N", 0.6714, 0.669, 0.0136], ["N", 0.8373, 0.0038, 0.0141], ["N", 0.6705, 0.1691, 0.0133], ["N", 0.8344, 0.501, 0.0119], ["N", 0.9978, 0.8316, 0.0123], ["N", 0.0063, 0.3389, 0.0131], ["Ga", 0.1671, 0.6678, 0.0538], ["Ga", 0.3325, 0.9997, 0.0536], ["Ga", 0.1672, 0.1667, 0.0542], ["Ga", 0.3339, 0.5006, 0.0538], ["Ga", 0.5005, 0.8334, 0.054], ["Ga", 0.5006, 0.3333, 0.0533], ["Ga", 0.6683, 0.6671, 0.0536], ["Ga", 0.8338, 0.0002, 0.0542], ["Ga", 0.6673, 0.1675, 0.0538], ["Ga", 0.8331, 0.5008, 0.0529], ["Ga", 0.9991, 0.8319, 0.0529], ["Ga", 0.0011, 0.3345, 0.0538], ["N", 0.0, 0.5, 0.0669], ["N", 0.1667, 0.8333, 0.0669], ["N", 0.0, 0.0, 0.0669], ["N", 0.1667, 0.3333, 0.0669], ["N", 0.3333, 0.6667, 0.0669], ["N", 0.3333, 0.1667, 0.0669], ["N", 0.5, 0.5, 0.0669], ["N", 0.6667, 0.8333, 0.0669], ["N", 0.5, 0.0, 0.0669], ["N", 0.6667, 0.3333, 0.0669], ["N", 0.8333, 0.6667, 0.0669], ["N", 0.8333, 0.1667, 0.0669], ["Ga", 0.0, 0.5, 0.1073], ["Ga", 0.1667, 0.8333, 0.1073], ["Ga", 0.0, 0.0, 0.1073], ["Ga", 0.1667, 0.3333, 0.1073], ["Ga", 0.3333, 0.6667, 0.1073], ["Ga", 0.3333, 0.1667, 0.1073], ["Ga", 0.5, 0.5, 0.1073], ["Ga", 0.6667, 0.8333, 0.1073], ["Ga", 0.5, 0.0, 0.1073], ["Ga", 0.6667, 0.3333, 0.1073], ["Ga", 0.8333, 0.6667, 0.1073], ["Ga", 0.8333, 0.1667, 0.1073], ["N", 0.1667, 0.6667, 0.1206], ["N", 0.3333, 1.0, 0.1206], ["N", 0.1667, 0.1667, 0.1206], ["N", 0.3333, 0.5, 0.1206], ["N", 0.5, 0.8333, 0.1206], ["N", 0.5, 0.3333, 0.1206], ["N", 0.6667, 0.6667, 0.1206], ["N", 0.8333, 1.0, 0.1206], ["N", 0.6667, 0.1667, 0.1206], ["N", 0.8333, 0.5, 0.1206], ["N", 0.0, 0.8333, 0.1206], ["N", 1.0, 0.3333, 0.1206], ["Ga", 0.1667, 0.6667, 0.161], ["Ga", 0.3333, 1.0, 0.161], ["Ga", 0.1667, 0.1667, 0.161], ["Ga", 0.3333, 0.5, 0.161], ["Ga", 0.5, 0.8333, 0.161], ["Ga", 0.5, 0.3333, 0.161], ["Ga", 0.6667, 0.6667, 0.161], ["Ga", 0.8333, 1.0, 0.161], ["Ga", 0.6667, 0.1667, 0.161], ["Ga", 0.8333, 0.5, 0.161], ["Ga", 0.0, 0.8333, 0.161], ["Ga", 1.0, 0.3333, 0.161], ["N", 0.0, 0.5, 0.1742], ["N", 0.1667, 0.8333, 0.1742], ["N", 0.0, 0.0, 0.1742], ["N", 0.1667, 0.3333, 0.1742], ["N", 0.3333, 0.6667, 0.1742], ["N", 0.3333, 0.1667, 0.1742], ["N", 0.5, 0.5, 0.1742], ["N", 0.6667, 0.8333, 0.1742], ["N", 0.5, 0.0, 0.1742], ["N", 0.6667, 0.3333, 0.1742], ["N", 0.8333, 0.6667, 0.1742], ["N", 0.8333, 0.1667, 0.1742], ["Ga", 0.0, 0.5, 0.2147], ["Ga", 0.1667, 0.8333, 0.2147], ["Ga", 0.0, 0.0, 0.2147], ["Ga", 0.1667, 0.3333, 0.2147], ["Ga", 0.3333, 0.6667, 0.2147], ["Ga", 0.3333, 0.1667, 0.2147], ["Ga", 0.5, 0.5, 0.2147], ["Ga", 0.6667, 0.8333, 0.2147], ["Ga", 0.5, 0.0, 0.2147], ["Ga", 0.6667, 0.3333, 0.2147], ["Ga", 0.8333, 0.6667, 0.2147], ["Ga", 0.8333, 0.1667, 0.2147], ["N", 0.1667, 0.6667, 0.2279], ["N", 0.3333, 1.0, 0.2279], ["N", 0.1667, 0.1667, 0.2279], ["N", 0.3333, 0.5, 0.2279], ["N", 0.5, 0.8333, 0.2279], ["N", 0.5, 0.3333, 0.2279], ["N", 0.6667, 0.6667, 0.2279], ["N", 0.8333, 1.0, 0.2279], ["N", 0.6667, 0.1667, 0.2279], ["N", 0.8333, 0.5, 0.2279], ["N", 0.0, 0.8333, 0.2279], ["N", 1.0, 0.3333, 0.2279], ["H", 0.3333, 1.0, 0.249], ["H", 0.1667, 0.1667, 0.249], ["H", 0.3333, 0.5, 0.249], ["H", 0.5, 0.8333, 0.249], ["H", 0.6667, 0.6667, 0.249], ["H", 0.6667, 0.1667, 0.249], ["H", 0.8333, 0.5, 0.249], ["H", 0.0, 0.8333, 0.249], ["H", 1.0, 0.3333, 0.249], ["Zn", 0.6684, 0.6735, 0.8775], ["N", 0.7005, 0.0493, 0.9161], ["O", 0.1765, 0.3207, 0.9624], ["N", 0.6024, 0.457, 0.7432], ["Zr", 0.5191, 0.7089, 0.7253], ["Zn", 0.346, 0.4056, 0.6755], ["N", 0.9772, 0.9369, 0.9105], ["N", 0.4802, 0.9174, 0.7933], ["Zn", 0.0399, 0.4493, 0.6913], ["N", 0.8219, 0.6557, 0.9557], ["Zn", 0.9699, 0.7876, 0.8868], ["O", 0.6482, 0.8516, 0.8365], ["Zn", 0.8646, 0.38, 0.797], ["O", 0.8352, 0.5332, 0.7958], ["O", 0.3202, 0.1773, 0.7249], ["O", 0.2989, 0.0795, 0.854], ["Zr", 0.3737, 0.5382, 0.8927], ["O", 0.2076, 0.327, 0.7483], ["O", 0.4393, 0.5253, 0.7052], ["N", 0.6784, 0.8481, 0.9622], ["Zn", 0.6048, 0.2897, 0.7488], ["Zn", 0.9886, 0.8258, 0.9456], ["Zn", 0.5014, 0.1673, 0.6363], ["Zn", 0.4248, 0.3593, 0.9427], ["Zr", 0.1699, 0.4753, 0.7611], ["Zr", 0.1966, 0.701, 0.9361], ["Zr", 0.9198, 0.8301, 0.698], ["N", 0.8893, 0.1388, 0.862], ["O", 0.3242, 0.1686, 0.961], ["O", 0.02, 0.4422, 0.8508], ["O", 0.9904, 0.5059, 0.6185], ["O", 0.5014, 0.0107, 0.9631], ["O", 0.3405, 0.602, 0.8122], ["N", 0.8037, 0.6042, 0.6765], ["O", 0.4987, 0.9996, 0.6172], ["Zn", 0.8504, 0.2865, 0.7285], ["O", 0.4081, 0.3153, 0.8037], ["O", 0.3699, 0.8423, 0.9145], ["Zn", 0.2939, 0.1324, 0.6841], ["N", 0.186, 0.2257, 0.6787], ["Zn", 0.8393, 0.321, 0.6361], ["N", 0.5022, 0.9594, 0.8632], ["N", 0.1535, 0.8222, 0.6204], ["N", 0.03, 0.4607, 0.7304], ["O", 0.2378, 0.7943, 0.8363], ["Zr", 0.0448, 0.3567, 0.9409], ["Zn", 0.3415, 0.2113, 0.8828], ["O", 0.3327, 0.689, 0.9627], ["N", 0.2036, 0.0104, 0.7871], ["Zr", 0.554, 0.0681, 0.7038], ["Zr", 0.0002, 0.9864, 0.7762], ["Zn", 0.9417, 0.0324, 0.8823], ["O", 0.6254, 0.6038, 0.8057], ["O", 0.8398, 0.152, 0.6188], ["N", 0.912, 0.9714, 0.6683], ["O", 0.049, 0.3939, 0.796], ["N", 0.341, 0.1699, 0.6197], ["Zn", 0.4931, 0.654, 0.6302], ["O", 0.8916, 0.3851, 0.9131], ["Zr", 0.2486, 0.1532, 0.8198], ["Zr", 0.0228, 0.1763, 0.6481], ["N", 0.3413, 0.6714, 0.6192], ["Zn", 0.7722, 0.7951, 0.8247], ["O", 0.6768, 0.322, 0.9599], ["N", 0.6766, 0.3286, 0.6236], ["O", 0.431, 0.0897, 0.6753], ["Zr", 0.7361, 0.6205, 0.7684], ["O", 0.5017, 0.087, 0.7479], ["Zn", 0.8364, 0.6033, 0.8297], ["Zn", 0.1851, 0.5895, 0.8359], ["Zn", 0.6585, 0.6754, 0.9429], ["O", 0.4902, 0.5042, 0.8616], ["O", 0.5114, 0.5165, 0.9632], ["Zn", 0.1295, 0.1692, 0.719], ["O", 0.8905, 0.6825, 0.7364], ["O", 0.9449, 0.2903, 0.6667], ["O", 0.1024, 0.7199, 0.8954], ["Zn", 0.1671, 0.5106, 0.6323], ["Zr", 0.6757, 0.0763, 0.7804], ["N", 0.3184, 0.3228, 0.9091], ["Zn", 0.6709, 0.1611, 0.944], ["Zn", 0.6273, 0.6171, 0.6769], ["N", 0.1672, 0.3377, 0.6208], ["O", 0.4653, 0.8581, 0.7212], ["O", 0.1177, 0.5957, 0.6658], ["O", 0.6919, 0.7855, 0.6986], ["Zr", 0.0212, 0.2689, 0.8312], ["O", 0.0116, 0.0168, 0.6169], ["O", 0.6895, 0.2849, 0.7083], ["Zr", 0.8292, 0.0009, 0.9391], ["Zn", 0.8453, 0.8529, 0.6347], ["Zn", 0.8301, 0.2085, 0.8934], ["O", 0.0502, 0.1159, 0.8107], ["O", 0.7695, 0.1861, 0.8157], ["Zn", 0.3824, 0.8164, 0.7601], ["Zn", 0.3405, 0.3368, 0.6277], ["Zn", 0.6985, 0.0529, 0.8476], ["O", 0.8412, 0.6799, 0.6201], ["O", 0.2234, 0.3223, 0.8399], ["Zn", 0.5604, 0.8809, 0.8954], ["N", 0.1642, 0.8388, 0.9589], ["Zr", 0.4347, 0.4901, 0.8221], ["Zn", 0.4026, 0.3779, 0.7367], ["Zn", 0.0335, 0.5187, 0.8867], ["O", 0.0157, 0.1898, 0.9182], ["O", 0.0107, 0.0164, 0.9628], ["O", 0.7489, 0.0808, 0.7227], ["Zn", 0.3403, 0.0041, 0.9452], ["N", 0.9894, 0.983, 0.7322], ["Zr", 0.0082, 0.6765, 0.6484], ["N", 0.5648, 0.6984, 0.9069], ["O", 0.8255, 0.0263, 0.777], ["Zn", 0.8307, 0.491, 0.9443], ["O", 0.3681, 0.6229, 0.7545], ["O", 0.6682, 0.8301, 0.6184], ["O", 0.8625, 0.1828, 0.9627], ["O", 0.1773, 0.7059, 0.7693], ["N", 0.8334, 0.714, 0.8578], ["O", 0.6266, 0.0127, 0.6707], ["Zn", 0.6603, 0.9967, 0.6324], ["Zn", 0.7769, 0.001, 0.6862], ["O", 0.7597, 0.2753, 0.7649], ["Zn", 0.8012, 0.9534, 0.739], ["O", 0.1857, 0.514, 0.9147], ["Zn", 0.3278, 0.8305, 0.6284], ["Zn", 0.1761, 0.0007, 0.6291], ["O", 0.0762, 0.8416, 0.6763], ["Zn", 0.0231, 0.6277, 0.7431], ["Zr", 0.3094, 0.9072, 0.8763], ["Zr", 0.4525, 0.8113, 0.829], ["Zn", 0.2182, 0.8487, 0.7981], ["Zn", 0.7249, 0.4824, 0.7085], ["Zn", 0.6864, 0.4917, 0.6401], ["O", 0.0256, 0.5166, 0.9611], ["Zr", 0.162, 0.13, 0.9308], ["O", 0.3326, 0.6483, 0.866], ["N", 0.5033, 0.5021, 0.6465], ["O", 0.2851, 0.0411, 0.9082], ["O", 0.8889, 0.806, 0.7935], ["Zn", 0.3248, 0.0766, 0.7561], ["O", 0.6721, 0.7562, 0.753], ["Zn", 0.5108, 0.8443, 0.9493]]}, "structure_after_r2scan": {"lattice_angstrom": [[9.567, 5.524, 0.0], [-9.567, 5.524, 0.0], [0.0, 0.0, 48.391]], "sites_fractional": [["Ga", 0.9968, 0.5009, 0.5803], ["Ga", 0.1618, 0.8287, 0.5811], ["Ga", 0.0022, 0.0042, 0.5786], ["Ga", 0.1618, 0.3309, 0.5817], ["Ga", 0.3331, 0.6676, 0.5806], ["Ga", 0.3324, 0.1633, 0.5805], ["Ga", 0.4986, 0.4971, 0.5734], ["Ga", 0.6657, 0.8339, 0.5791], ["Ga", 0.4981, 0.0005, 0.5784], ["Ga", 0.6694, 0.3323, 0.5838], ["Ga", 0.8359, 0.6676, 0.5811], ["Ga", 0.8337, 0.1648, 0.5801], ["N", 0.1651, 0.6649, 0.5666], ["N", 0.3292, 0.9961, 0.5663], ["N", 0.1686, 0.1698, 0.5661], ["N", 0.3313, 0.4987, 0.5665], ["N", 0.5003, 0.8334, 0.5661], ["N", 0.5029, 0.3315, 0.567], ["N", 0.6675, 0.6664, 0.5671], ["N", 0.8325, 0.9987, 0.5662], ["N", 0.6677, 0.1677, 0.5671], ["N", 0.8301, 0.5, 0.5673], ["N", 0.9984, 0.8337, 0.5667], ["N", 0.9978, 0.3337, 0.567], ["Ga", 0.1662, 0.6667, 0.5266], ["Ga", 0.3321, 0.9989, 0.5263], ["Ga", 0.1673, 0.1677, 0.5263], ["Ga", 0.331, 0.4997, 0.5259], ["Ga", 0.4997, 0.8334, 0.5261], ["Ga", 0.5008, 0.331, 0.5261], ["Ga", 0.6688, 0.6682, 0.5258], ["Ga", 0.8336, 0.0005, 0.526], ["Ga", 0.6673, 0.1674, 0.5268], ["Ga", 0.8326, 0.4996, 0.527], ["Ga", 0.0004, 0.8334, 0.5265], ["Ga", 0.9998, 0.3336, 0.5267], ["N", 0.0, 0.5, 0.5129], ["N", 0.1667, 0.8333, 0.5129], ["N", 0.0, 0.0, 0.5129], ["N", 0.1667, 0.3333, 0.5129], ["N", 0.3333, 0.6667, 0.5129], ["N", 0.3333, 0.1667, 0.5129], ["N", 0.5, 0.5, 0.5129], ["N", 0.6667, 0.8333, 0.5129], ["N", 0.5, 0.0, 0.5129], ["N", 0.6667, 0.3333, 0.5129], ["N", 0.8333, 0.6667, 0.5129], ["N", 0.8333, 0.1667, 0.5129], ["Ga", 0.0, 0.5, 0.4725], ["Ga", 0.1667, 0.8333, 0.4725], ["Ga", 0.0, 0.0, 0.4725], ["Ga", 0.1667, 0.3333, 0.4725], ["Ga", 0.3333, 0.6667, 0.4725], ["Ga", 0.3333, 0.1667, 0.4725], ["Ga", 0.5, 0.5, 0.4725], ["Ga", 0.6667, 0.8333, 0.4725], ["Ga", 0.5, 0.0, 0.4725], ["Ga", 0.6667, 0.3333, 0.4725], ["Ga", 0.8333, 0.6667, 0.4725], ["Ga", 0.8333, 0.1667, 0.4725], ["N", 0.1667, 0.6667, 0.4592], ["N", 0.3333, 1.0, 0.4592], ["N", 0.1667, 0.1667, 0.4592], ["N", 0.3333, 0.5, 0.4592], ["N", 0.5, 0.8333, 0.4592], ["N", 0.5, 0.3333, 0.4592], ["N", 0.6667, 0.6667, 0.4592], ["N", 0.8333, 1.0, 0.4592], ["N", 0.6667, 0.1667, 0.4592], ["N", 0.8333, 0.5, 0.4592], ["N", 0.0, 0.8333, 0.4592], ["N", 1.0, 0.3333, 0.4592], ["Ga", 0.1667, 0.6667, 0.4188], ["Ga", 0.3333, 1.0, 0.4188], ["Ga", 0.1667, 0.1667, 0.4188], ["Ga", 0.3333, 0.5, 0.4188], ["Ga", 0.5, 0.8333, 0.4188], ["Ga", 0.5, 0.3333, 0.4188], ["Ga", 0.6667, 0.6667, 0.4188], ["Ga", 0.8333, 1.0, 0.4188], ["Ga", 0.6667, 0.1667, 0.4188], ["Ga", 0.8333, 0.5, 0.4188], ["Ga", 0.0, 0.8333, 0.4188], ["Ga", 1.0, 0.3333, 0.4188], ["N", 0.0, 0.5, 0.4056], ["N", 0.1667, 0.8333, 0.4056], ["N", 0.0, 0.0, 0.4056], ["N", 0.1667, 0.3333, 0.4056], ["N", 0.3333, 0.6667, 0.4056], ["N", 0.3333, 0.1667, 0.4056], ["N", 0.5, 0.5, 0.4056], ["N", 0.6667, 0.8333, 0.4056], ["N", 0.5, 0.0, 0.4056], ["N", 0.6667, 0.3333, 0.4056], ["N", 0.8333, 0.6667, 0.4056], ["N", 0.8333, 0.1667, 0.4056], ["Ga", 0.0, 0.5, 0.3651], ["Ga", 0.1667, 0.8333, 0.3651], ["Ga", 0.0, 0.0, 0.3651], ["Ga", 0.1667, 0.3333, 0.3651], ["Ga", 0.3333, 0.6667, 0.3651], ["Ga", 0.3333, 0.1667, 0.3651], ["Ga", 0.5, 0.5, 0.3651], ["Ga", 0.6667, 0.8333, 0.3651], ["Ga", 0.5, 0.0, 0.3651], ["Ga", 0.6667, 0.3333, 0.3651], ["Ga", 0.8333, 0.6667, 0.3651], ["Ga", 0.8333, 0.1667, 0.3651], ["N", 0.1667, 0.6667, 0.3519], ["N", 0.3333, 1.0, 0.3519], ["N", 0.1667, 0.1667, 0.3519], ["N", 0.3333, 0.5, 0.3519], ["N", 0.5, 0.8333, 0.3519], ["N", 0.5, 0.3333, 0.3519], ["N", 0.6667, 0.6667, 0.3519], ["N", 0.8333, 1.0, 0.3519], ["N", 0.6667, 0.1667, 0.3519], ["N", 0.8333, 0.5, 0.3519], ["N", 0.0, 0.8333, 0.3519], ["N", 1.0, 0.3333, 0.3519], ["H", 0.3333, 1.0, 0.3308], ["H", 0.1667, 0.1667, 0.3308], ["H", 0.3333, 0.5, 0.3308], ["H", 0.5, 0.8333, 0.3308], ["H", 0.6667, 0.6667, 0.3308], ["H", 0.6667, 0.1667, 0.3308], ["H", 0.8333, 0.5, 0.3308], ["H", 0.0, 0.8333, 0.3308], ["H", 1.0, 0.3333, 0.3308], ["Ga", 0.0036, 0.5041, 0.0006], ["Ga", 0.164, 0.8336, 0.9982], ["Ga", 0.0015, 0.0017, 0.0011], ["Ga", 0.1714, 0.3335, 0.001], ["Ga", 0.3332, 0.6678, 0.0008], ["Ga", 0.3317, 0.1666, 0.9997], ["Ga", 0.5029, 0.5029, 0.0008], ["Ga", 0.6691, 0.8334, 0.0008], ["Ga", 0.4994, 0.0007, 0.0015], ["Ga", 0.6667, 0.3302, 0.9985], ["Ga", 0.8284, 0.6625, 0.9961], ["Ga", 0.8375, 0.1683, 0.0013], ["N", 0.1674, 0.6699, 0.0135], ["N", 0.3311, 0.0002, 0.0129], ["N", 0.1681, 0.1669, 0.014], ["N", 0.3348, 0.502, 0.0135], ["N", 0.5007, 0.834, 0.0137], ["N", 0.5007, 0.3319, 0.0124], ["N", 0.6697, 0.6671, 0.0136], ["N", 0.836, 0.0021, 0.014], ["N", 0.6691, 0.1667, 0.0133], ["N", 0.833, 0.4991, 0.0119], ["N", 0.996, 0.8304, 0.0121], ["N", 0.0044, 0.337, 0.0132], ["Ga", 0.1668, 0.6677, 0.0536], ["Ga", 0.3322, 0.9997, 0.0534], ["Ga", 0.167, 0.1665, 0.054], ["Ga", 0.3338, 0.5006, 0.0538], ["Ga", 0.5003, 0.8333, 0.0538], ["Ga", 0.5003, 0.3329, 0.0531], ["Ga", 0.6681, 0.6669, 0.0535], ["Ga", 0.8337, 0.0001, 0.054], ["Ga", 0.6671, 0.1672, 0.0537], ["Ga", 0.833, 0.5005, 0.0528], ["Ga", 0.9988, 0.8319, 0.0528], ["Ga", 0.0008, 0.3342, 0.0537], ["N", 0.0, 0.5, 0.0669], ["N", 0.1667, 0.8333, 0.0669], ["N", 0.0, 0.0, 0.0669], ["N", 0.1667, 0.3333, 0.0669], ["N", 0.3333, 0.6667, 0.0669], ["N", 0.3333, 0.1667, 0.0669], ["N", 0.5, 0.5, 0.0669], ["N", 0.6667, 0.8333, 0.0669], ["N", 0.5, 0.0, 0.0669], ["N", 0.6667, 0.3333, 0.0669], ["N", 0.8333, 0.6667, 0.0669], ["N", 0.8333, 0.1667, 0.0669], ["Ga", 0.0, 0.5, 0.1073], ["Ga", 0.1667, 0.8333, 0.1073], ["Ga", 0.0, 0.0, 0.1073], ["Ga", 0.1667, 0.3333, 0.1073], ["Ga", 0.3333, 0.6667, 0.1073], ["Ga", 0.3333, 0.1667, 0.1073], ["Ga", 0.5, 0.5, 0.1073], ["Ga", 0.6667, 0.8333, 0.1073], ["Ga", 0.5, 0.0, 0.1073], ["Ga", 0.6667, 0.3333, 0.1073], ["Ga", 0.8333, 0.6667, 0.1073], ["Ga", 0.8333, 0.1667, 0.1073], ["N", 0.1667, 0.6667, 0.1206], ["N", 0.3333, 1.0, 0.1206], ["N", 0.1667, 0.1667, 0.1206], ["N", 0.3333, 0.5, 0.1206], ["N", 0.5, 0.8333, 0.1206], ["N", 0.5, 0.3333, 0.1206], ["N", 0.6667, 0.6667, 0.1206], ["N", 0.8333, 1.0, 0.1206], ["N", 0.6667, 0.1667, 0.1206], ["N", 0.8333, 0.5, 0.1206], ["N", 0.0, 0.8333, 0.1206], ["N", 1.0, 0.3333, 0.1206], ["Ga", 0.1667, 0.6667, 0.161], ["Ga", 0.3333, 1.0, 0.161], ["Ga", 0.1667, 0.1667, 0.161], ["Ga", 0.3333, 0.5, 0.161], ["Ga", 0.5, 0.8333, 0.161], ["Ga", 0.5, 0.3333, 0.161], ["Ga", 0.6667, 0.6667, 0.161], ["Ga", 0.8333, 1.0, 0.161], ["Ga", 0.6667, 0.1667, 0.161], ["Ga", 0.8333, 0.5, 0.161], ["Ga", 0.0, 0.8333, 0.161], ["Ga", 1.0, 0.3333, 0.161], ["N", 0.0, 0.5, 0.1742], ["N", 0.1667, 0.8333, 0.1742], ["N", 0.0, 0.0, 0.1742], ["N", 0.1667, 0.3333, 0.1742], ["N", 0.3333, 0.6667, 0.1742], ["N", 0.3333, 0.1667, 0.1742], ["N", 0.5, 0.5, 0.1742], ["N", 0.6667, 0.8333, 0.1742], ["N", 0.5, 0.0, 0.1742], ["N", 0.6667, 0.3333, 0.1742], ["N", 0.8333, 0.6667, 0.1742], ["N", 0.8333, 0.1667, 0.1742], ["Ga", 0.0, 0.5, 0.2147], ["Ga", 0.1667, 0.8333, 0.2147], ["Ga", 0.0, 0.0, 0.2147], ["Ga", 0.1667, 0.3333, 0.2147], ["Ga", 0.3333, 0.6667, 0.2147], ["Ga", 0.3333, 0.1667, 0.2147], ["Ga", 0.5, 0.5, 0.2147], ["Ga", 0.6667, 0.8333, 0.2147], ["Ga", 0.5, 0.0, 0.2147], ["Ga", 0.6667, 0.3333, 0.2147], ["Ga", 0.8333, 0.6667, 0.2147], ["Ga", 0.8333, 0.1667, 0.2147], ["N", 0.1667, 0.6667, 0.2279], ["N", 0.3333, 1.0, 0.2279], ["N", 0.1667, 0.1667, 0.2279], ["N", 0.3333, 0.5, 0.2279], ["N", 0.5, 0.8333, 0.2279], ["N", 0.5, 0.3333, 0.2279], ["N", 0.6667, 0.6667, 0.2279], ["N", 0.8333, 1.0, 0.2279], ["N", 0.6667, 0.1667, 0.2279], ["N", 0.8333, 0.5, 0.2279], ["N", 0.0, 0.8333, 0.2279], ["N", 1.0, 0.3333, 0.2279], ["H", 0.3333, 1.0, 0.249], ["H", 0.1667, 0.1667, 0.249], ["H", 0.3333, 0.5, 0.249], ["H", 0.5, 0.8333, 0.249], ["H", 0.6667, 0.6667, 0.249], ["H", 0.6667, 0.1667, 0.249], ["H", 0.8333, 0.5, 0.249], ["H", 0.0, 0.8333, 0.249], ["H", 1.0, 0.3333, 0.249], ["Zn", 0.6602, 0.6584, 0.8776], ["N", 0.6964, 0.0439, 0.9158], ["O", 0.177, 0.3253, 0.9625], ["N", 0.5915, 0.4456, 0.7426], ["Zr", 0.5085, 0.697, 0.725], ["Zn", 0.3366, 0.3951, 0.6751], ["N", 0.9651, 0.9282, 0.9099], ["N", 0.4496, 0.9006, 0.7934], ["Zn", 0.0336, 0.4469, 0.6919], ["N", 0.8177, 0.6493, 0.9556], ["Zn", 0.9587, 0.7766, 0.8867], ["O", 0.6382, 0.8498, 0.8333], ["Zn", 0.8451, 0.361, 0.7967], ["O", 0.8233, 0.5198, 0.795], ["O", 0.3069, 0.1648, 0.7245], ["O", 0.293, 0.0735, 0.854], ["Zr", 0.3672, 0.5302, 0.8925], ["O", 0.1975, 0.3194, 0.7481], ["O", 0.4331, 0.5164, 0.7042], ["N", 0.6759, 0.8434, 0.9621], ["Zn", 0.5952, 0.278, 0.7477], ["Zn", 0.9836, 0.8189, 0.9454], ["Zn", 0.4982, 0.1657, 0.6364], ["Zn", 0.4014, 0.3574, 0.9432], ["Zr", 0.1567, 0.4653, 0.7617], ["Zr", 0.1923, 0.6961, 0.936], ["Zr", 0.9124, 0.8238, 0.6985], ["N", 0.8787, 0.1291, 0.8607], ["O", 0.3168, 0.1642, 0.9606], ["O", 0.0149, 0.4329, 0.8515], ["O", 0.9878, 0.5052, 0.6187], ["O", 0.4977, 0.0061, 0.9629], ["O", 0.3256, 0.5881, 0.8119], ["N", 0.8011, 0.5984, 0.6762], ["O", 0.4949, 0.9978, 0.6169], ["Zn", 0.8407, 0.2721, 0.7277], ["O", 0.3955, 0.3073, 0.8029], ["O", 0.3633, 0.8383, 0.9144], ["Zn", 0.2793, 0.1157, 0.6843], ["N", 0.1764, 0.2154, 0.6788], ["Zn", 0.8364, 0.3195, 0.6365], ["N", 0.4924, 0.9495, 0.8632], ["N", 0.1501, 0.8211, 0.6208], ["N", 0.0173, 0.4488, 0.731], ["O", 0.2265, 0.785, 0.8377], ["Zr", 0.0399, 0.35, 0.9405], ["Zn", 0.3324, 0.2105, 0.8814], ["O", 0.3294, 0.6861, 0.9627], ["N", 0.1919, 0.9972, 0.7867], ["Zr", 0.5436, 0.0558, 0.7029], ["Zr", 0.9873, 0.9754, 0.7765], ["Zn", 0.9279, 0.018, 0.8808], ["O", 0.6135, 0.5922, 0.806], ["O", 0.835, 0.1497, 0.6187], ["N", 0.9063, 0.9646, 0.6682], ["O", 0.0307, 0.3742, 0.7965], ["N", 0.338, 0.1674, 0.6194], ["Zn", 0.4901, 0.6525, 0.631], ["O", 0.8862, 0.3778, 0.9131], ["Zr", 0.2408, 0.1406, 0.8187], ["Zr", 0.0157, 0.1711, 0.6486], ["N", 0.3378, 0.6696, 0.6195], ["Zn", 0.7576, 0.7844, 0.8241], ["O", 0.6776, 0.3164, 0.9603], ["N", 0.6739, 0.3262, 0.6233], ["O", 0.4212, 0.0797, 0.6745], ["Zr", 0.7227, 0.6081, 0.768], ["O", 0.4907, 0.0734, 0.7474], ["Zn", 0.8292, 0.5977, 0.8283], ["Zn", 0.1736, 0.5827, 0.8357], ["Zn", 0.6544, 0.67, 0.9424], ["O", 0.4838, 0.4916, 0.8618], ["O", 0.5085, 0.5125, 0.9632], ["Zn", 0.1174, 0.1611, 0.7192], ["O", 0.8791, 0.6732, 0.7369], ["O", 0.9384, 0.2873, 0.6669], ["O", 0.0938, 0.7125, 0.896], ["Zn", 0.164, 0.5081, 0.6328], ["Zr", 0.6524, 0.0608, 0.7805], ["N", 0.3043, 0.3149, 0.9085], ["Zn", 0.6682, 0.1561, 0.9436], ["Zn", 0.6201, 0.6059, 0.6775], ["N", 0.161, 0.3336, 0.621], ["O", 0.4539, 0.8458, 0.7206], ["O", 0.1141, 0.5928, 0.6661], ["O", 0.6859, 0.7764, 0.6991], ["Zr", 0.0225, 0.2637, 0.8318], ["O", 0.0069, 0.0151, 0.6169], ["O", 0.678, 0.2728, 0.7075], ["Zr", 0.8246, 0.9942, 0.9384], ["Zn", 0.8413, 0.8479, 0.6348], ["Zn", 0.8264, 0.2022, 0.8927], ["O", 0.0448, 0.1098, 0.8101], ["O", 0.729, 0.1718, 0.8153], ["Zn", 0.367, 0.799, 0.7586], ["Zn", 0.3366, 0.3343, 0.6271], ["Zn", 0.686, 0.0481, 0.8473], ["O", 0.8386, 0.677, 0.62], ["O", 0.2182, 0.3098, 0.8415], ["Zn", 0.5541, 0.8747, 0.8953], ["N", 0.1602, 0.8354, 0.9587], ["Zr", 0.4239, 0.4792, 0.8225], ["Zn", 0.3908, 0.3664, 0.7368], ["Zn", 0.0273, 0.5131, 0.8869], ["O", 0.0099, 0.183, 0.9179], ["O", 0.0057, 0.0112, 0.9624], ["O", 0.7393, 0.0688, 0.7209], ["Zn", 0.3377, 0.0009, 0.9447], ["N", 0.9771, 0.9745, 0.7327], ["Zr", 0.0052, 0.6751, 0.6493], ["N", 0.5585, 0.6912, 0.9066], ["O", 0.806, 0.0137, 0.7776], ["Zn", 0.8277, 0.4852, 0.9443], ["O", 0.3561, 0.6085, 0.7535], ["O", 0.6657, 0.8276, 0.6181], ["O", 0.8606, 0.1783, 0.9626], ["O", 0.1648, 0.6885, 0.7698], ["N", 0.8249, 0.7064, 0.857], ["O", 0.6092, 0.9919, 0.6701], ["Zn", 0.6558, 0.994, 0.6321], ["Zn", 0.7629, 0.9837, 0.6855], ["O", 0.7471, 0.2582, 0.7638], ["Zn", 0.7869, 0.9438, 0.7396], ["O", 0.1802, 0.5098, 0.9145], ["Zn", 0.3254, 0.8299, 0.6296], ["Zn", 0.1719, 0.0001, 0.6295], ["O", 0.0729, 0.8385, 0.6778], ["Zn", 0.0085, 0.6149, 0.7446], ["Zr", 0.301, 0.902, 0.8759], ["Zr", 0.4402, 0.7992, 0.8293], ["Zn", 0.2329, 0.8498, 0.7977], ["Zn", 0.7184, 0.4721, 0.708], ["Zn", 0.6849, 0.4898, 0.6398], ["O", 0.0221, 0.5114, 0.9611], ["Zr", 0.1549, 0.1176, 0.9295], ["O", 0.3285, 0.6369, 0.8648], ["N", 0.4994, 0.4975, 0.6459], ["O", 0.2726, 0.0345, 0.9082], ["O", 0.8766, 0.7944, 0.7936], ["Zn", 0.3124, 0.0625, 0.7553], ["O", 0.6584, 0.7436, 0.7534], ["Zn", 0.5077, 0.8392, 0.9491]]}, "definitions": "The barrier for holes is the channel's valence edge less the insulator's, and that for electrons is the insulator's conduction edge less the channel's. By our own rule, the glass's valence edge passes over one filled level for every 20 anions, which in oxides usually puts it 0.2 to 0.7 eV under the highest, and with nitrogen can put it further. Its conduction edge passes over up to as many empty levels that are spread over fewer than ten atoms.", "run_times": ["r²SCAN and HSE06 on the channel's crystal (4 atoms): 11 s on 16 vCPUs (Intel Xeon).", "melt, quench and vibrations of the glass with PET-MAD, 6 runs (128 atoms): 3,413 to 4,188 s each on 4 vCPUs (AMD EPYC).", "r²SCAN relaxation of the glass in the DFT code, 6 runs (128 atoms): 223 to 521 s each on 16 vCPUs (AMD EPYC).", "levels of the glass in the DFT code, once with HSE06 and twice with dielectric-dependent PBE0, 6 runs (128 atoms): 466 to 621 s each on 16 vCPUs (AMD EPYC).", "melt and quench of the insulator on the channel with PET-MAD, 10 runs (310 atoms): 1,434 to 2,290 s each on 16 vCPUs (AMD EPYC).", "r²SCAN relaxation of the stack in the DFT code, 10 runs (400 atoms): 517 to 1,335 s each on 16 vCPUs (AMD EPYC, Intel Xeon)."]}